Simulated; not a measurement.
{"formula": "LaY3O6", "space_group": "C2", "property": "point defect", "of": {"defect": "Dy on La's site", "site": ["La", "2a", 0, 0, 0]}, "method": {"name": "r²SCAN supercell at one k-point, searched from several starting structures in PBEsol, corrected for its size, and set against HSE06's band edges, with the 4f electrons of Dy held in the core, as many as Dy³⁺ has", "program": "VASP 6.6.1, with our DFT code for the band edges and the permittivity, and pydefect 0.10.1 for the correction", "known_error": "This sort of defect wasn't checked systematically, but donors' levels deeper than 0.1 eV were 0.4 eV from measured ones on average, and anion vacancies' 0.6 eV; any level at which the 4f shell of Dy gains or loses an electron is missing, and so is any charge that needs one; formation energies were 0.5 eV off for Schottky and Frenkel pairs, nearly all in halides, and a like calculation of neutral oxygen vacancies was 0.8 eV off."}, "notes": ["An electron that might trap itself beside it wasn't sought. Only the nearest neighbours are listed, so longer bonds may be left out. HSE06 often makes so wide a gap too narrow, by a few tenths of an eV or, in the widest, by over 2 eV, so levels may lie further from one edge or both than is given, and one just inside the true gap may be missed. The edges' error also passes into the formation energies of charged states, and of those with a shallow or localised carrier.", "The remaining notes are on the crystal's structure and ground state.", "The gap in r²SCAN is typically 20 to 30% too narrow, by our tests."], "caution": "Some of these results are doubtful; see the notes after them.", "structure": {"cell": {"a": 15.293, "b": 10.789, "c": 10.785, "beta": 134.85}, "sites": [["La", "2a", 0, 0, 0], ["La", "2a", 0, 0.4939, 0], ["La", "4c", 0.03, 0.7764, 0.2831], ["Y", "2b", 0, 0.0609, 0.5], ["Y", "2b", 0, 0.5543, 0.5], ["Y", "4c", 0.0344, 0.2758, 0.7812], ["Y", "4c", 0.2415, 0.2789, 0.7386], ["Y", "4c", 0.2485, 0.5261, 0.9667], ["Y", "4c", 0.2487, 0.0262, 0.5339], ["Y", "4c", 0.2497, 0.2742, 0.249], ["O", "4c", 0.1056, 0.4049, 0.7045], ["O", "4c", 0.114, 0.1517, 0.0087], ["O", "4c", 0.1152, 0.1755, 0.4747], ["O", "4c", 0.1156, 0.9096, 0.5266], ["O", "4c", 0.1232, 0.3699, 0.2684], ["O", "4c", 0.1227, 0.6482, 0.2189], ["O", "4c", 0.123, 0.6698, 0.7568], ["O", "4c", 0.1317, 0.8761, 0.993], ["O", "4c", 0.1519, 0.1361, 0.7811], ["O", "4c", 0.1534, 0.6302, 0.5256], ["O", "4c", 0.1565, 0.4112, 0.0219], ["O", "4c", 0.1591, 0.9171, 0.2917]], "relaxed_in": "r²SCAN", "starting_structure": "a guess, made by putting other elements into another crystal's structure, and relaxing or resizing it with learned potentials"}, "values": {"host_band_gap_eV": 5.19, "stable_charges": [0], "further_charges_may_be_stable": true, "transition_levels": [], "formation_energy_with_fermi_level_at_valence_band_top_eV": {"0": -0.07}, "formation_energy_with_fermi_level_in_mid_gap_eV": -0.07, "growth_for_these_energies": {"favours_the_defect": "most", "chemical_potentials_from_elements_at_0_K_eV": {"Dy": -0.58, "La": 0.0}, "in_equilibrium_with": ["the phases into which the crystal would decompose, in its place", "solid La₂O₃ from the Materials Project", "solid Y₂O₃ from the Materials Project", "solid DyY₁₅O₂₄ (structure by analogy)"]}}, "ground_state": {"method": "r²SCAN", "program": "our DFT code", "energy_above_hull_meV_per_atom": 22, "magnetic_order": "none"}, "notes_on_the_results": {"notes": ["Charges from +2 to −2 were calculated, in a supercell of 80 atoms whose images lie 10.8 Å apart. There, at one mean-value k-point, away from Γ, VASP relaxed 19 defect structures with PBEsol, and then, with r²SCAN, the best at each charge that the defect held. A relaxation stops, often at its first step in the second functional, once it is predicted to gain under 4 meV more in the first or 8 meV in the second, and that gain is counted. One that runs out of steps may have up to 50 meV left. The size correction (after Kumagai and Oba) uses a static permittivity of 14.0 to 14.2 by axis. Of three sites it is on the one that is lowest at a charge of 0, by 0.02 and 0.03 eV in PBEsol. Its other charges were started only there, and on another site its levels may differ.", "Aligned by the mean electrostatic potential, HSE06's valence-band top lies 0.72 eV below r²SCAN's, and its conduction-band bottom 0.29 eV above r²SCAN's, whose gap is 4.18 eV with the supercell's settings. Unless it is said below, a deep level stays put while those edges move, so its depth changes by that edge's shift.", "At a charge of 0, it has 6 O at 2.24 to 2.35 Å, where La had 6 O at 2.34 to 2.46 Å. At a charge of −1, with one unpaired electron and 76% of the atoms' spin on two Y and two La, it has 6 O at 2.24 to 2.36 Å, where La had 6 O at 2.34 to 2.46 Å. At a charge of +1 the defect has the localised hole. It is shared by two O, which close from 3.09 to 2.80 Å and hold 54% and 25% of its orbital.", "At a charge of +2 it or the atoms near it can rearrange, but the best such structure that was found misses being stable by 0.12 eV where it comes nearest: it has 6 O at 2.13 to 2.30 Å, where La had 6 O at 2.34 to 2.46 Å, and lies 0.3 Å off the site, and one O atom has moved 1.1 Å off its site, and two O have formed a bond of 1.55 Å.", "These energies put the crystal 22 meV per atom above its competing phases of other formulas, which is within the functional's error, so it is taken as level with them, which narrows the chemical potentials' range or fixes them.", "The following capture's numbers are only for information, and aren't settled, since the energy of one of its two charges isn't. At a charge of +1 the defect can capture an electron from the conduction-band bottom, which frees 4.63 eV. The atoms then move, by 2.4 amu^½ Å in mass-weighted distance, and give 0.93 eV to phonons, so the emission peaks at 3.70 eV. Of that relaxation, 0.30 eV is the correction for the cell's size, mostly for the ions' polarisation beyond it. The motion and its forces are only those within the cell. By the forces that set off that motion, the phonons' mean energy is 48 meV, and so the Huang–Rhys factor is 19. That makes the band 0.50 eV wide at half its height in the cold, and 0.58 eV at 300 K. The two states' parabolas cross 3.7 eV up, which is the classical barrier to capture without light. Any error in HSE06's gap passes into these energies.", "The 4f electrons of Dy are held in the core, so any band edge, level or trapping that they would bring is left out. Much of the conduction-band bottom lies on La, whose 4f levels r²SCAN misplaces, so the defect's levels are less sure than usual.", "At a charge of −1, but for the move of the conduction-band bottom to HSE06's, electrons are bound hardly more deeply than in the perfect crystal, if at all, and may lie on the host. So that charge isn't counted. A hole traps itself beside it by 0.56 eV, and in the perfect crystal by 0.58 eV, so the defect hardly binds it, and the energy and levels at a charge of +1 aren't counted. Whether a charge more negative than 0 is stable isn't known, since that turns on an energy that this method can't give.", "These numbers aren't settled, and are only for information. With the Fermi level at the valence-band top, the formation energy came out at −0.51 eV at a charge of +2, −0.64 eV at +1 and 4.86 eV at −1. A localised carrier's energy is from an orbital of the distorted cell without it, and moves with its band edge from r²SCAN to HSE06. Counted from the valence-band top, the runs put the level (+1/0) at 0.56 eV and the level (0/−1) at 4.93 eV.", "O₂ is taken as no richer than at 1000 K and 1 bar, and all else is at 0 K. When neutral it costs about nothing, so it mixes freely with the host."]}, "run_times": {"this_property": ["Our DFT code, r²SCAN single point (40 atoms, 24 k-points): 25 s on 16 vCPUs (Intel Xeon).", "Our DFT code, HSE06 single point with band energies (40 atoms, 2×2×2 k-mesh, bands at 1 k-point): 6.3 min on 16 vCPUs (Intel Xeon).", "Our DFT code, r²SCAN single point with band energies (40 atoms, 3×3×3 k-mesh, bands at 4 k-points): 33 s on 16 vCPUs (Intel Xeon).", "Our DFT code, r²SCAN DFPT Γ-point phonons, permittivity and Born charges with their ground state (40 atoms, 24 k-points, further k-points of its own for the field's response): 4.6 min on 16 vCPUs (AMD EPYC).", "pydefect, finite-size charge corrections, 21 runs: 2 to 5 s each on 4 vCPUs, summing to 68 s.", "Its runs, timed or not, include those on the perfect crystal, and any on an element, but not those behind its hull of competing phases."]}}